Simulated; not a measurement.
{"formula": "BaRhNpS3", "space_group": "P2_1/m", "property": "band gap", "method": {"name": "HSE06, without phonons or spin–orbit coupling", "program": "dft", "known_error": "In our tests HSE06 left no gap in two magnets that are measured to have one of about 1 eV or more."}, "notes": ["The calculation keeps the crystal's symmetry, so it could miss a gap that needs orbitals or charges to order, or atoms to pair.", "Spin–orbit coupling, which is left out, can open a gap in a partly filled 4d or 5d shell.", "The remaining notes are on the crystal's structure and ground state.", "A partly filled 5f shell has several states in r²SCAN, and a calculation can end in one that is up to 0.1 eV per atom above the lowest, with another gap and another ranking of the magnetic orders. In our tests, r²SCAN's volumes for metals with moments on uranium, plutonium or americium ran from 6% too small to 15% too large.", "The ground state's moments on neptunium are the spins alone, without the orbital moments that spin–orbit coupling brings. The real moments on neptunium, and their order, may be quite different, and in many such metals they vanish.", "DFT can miss strong correlation in the 5f bands of neptunium, so the real states at the Fermi level may be quite different.", "r²SCAN can give a metal moments that are too large, or that the real one lacks, and can choose the wrong order."], "caution": "The crystal's structure or ground state is in some doubt; see the notes after the results.", "values": {"band_gap_eV": 0.0}, "structure": {"cell": {"a": 8.595, "b": 4.08, "c": 8.968, "beta": 105.07}, "sites": [["Ba", "2e", 0.1849, 0.25, 0.2373], ["Rh", "2e", 0.0907, 0.25, 0.5817], ["Np", "2e", 0.6767, 0.25, 0.1658], ["S", "2e", 0.1159, 0.25, 0.868], ["S", "2e", 0.5565, 0.25, 0.8392], ["S", "2e", 0.8075, 0.25, 0.4807]], "relaxed_in": "r²SCAN", "starting_structure": "a calculated one from the Alexandria database"}, "ground_state": {"method": "r²SCAN", "program": "dft", "energy_above_hull_meV_per_atom": 84, "band_gap_eV": 0.0, "band_gap_with_spin_orbit_eV": 0.0, "magnetic_order": "ferrimagnetic", "kind_of_order_is_decided_in_this_method": false}, "notes_on_the_results": {"notes": ["Neither spin has a gap at the Fermi level in HSE06.", "The remaining notes are on the crystal's structure and ground state.", "The magnetic order is undecided, since the states that were compared may fill their orbitals differently.", "An earlier run with moments ended about 30 meV per atom below the ground state that is given, in a state of the electrons that the final runs didn't find again. So the crystal's energy is probably too high by about that, and the differences between its magnetic orders are in doubt."]}, "run_times": {"this_property": ["HSE06 single point with band energies, 2 runs (12 atoms, 48 k-points, bands at 9 k-points, spin-polarised): 24 to 29 min each on 16 vCPUs (Intel Xeon).", "PBEsol+U single point, 10 runs (12 atoms, 12 k-points, spin-polarised): 12 s to 2.0 min each on 4 vCPUs (Intel Xeon), summing to 8.2 min.", "PBEsol+U search for the lowest filling of the orbitals (12 atoms, 12 k-points, spin-polarised, light settings): 89 s on 4 vCPUs (Intel Xeon).", "Together these used 15 vCPU-hours."]}}